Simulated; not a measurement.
{"formula": "V7Mo3Cr2", "space_group": "I4/mmm", "property": "electric field gradients and quadrupole couplings", "method": {"name": "r²SCAN", "program": "dft", "known_error": "In our tests on 74 crystals, none a known magnet or with a U, 83 quadrupole couplings lay typically 10% from the measured ones, but small ones can be far off, and in four salts with nearly degenerate d orbitals Fe's Mössbauer splittings were mostly 1.6 to 3 times too large."}, "notes": ["The gradients are for atoms at rest. Vzz is the tensor's principal value of largest size. A coupling is the size of eQVzz/h, for the isotope's tabulated quadrupole moment Q (Stone, IAEA, INDC(NDS)-0833, 2021). A site's number counts its element's sites in the structure's order.", "The gradients are those of the magnetic state, whose order, uneven filling of the orbitals or slight distortion can give a site a gradient or an asymmetry that the structure's symmetry forbids. Where it makes a site's atoms differ, the largest is given. An NQR line leaves out the hyperfine field of that order, which would split it.", "The remaining notes are on the crystal's structure and ground state.", "r²SCAN puts the magnetic metals Cr, Fe and Co too low in energy beside many of their compounds, so one that has been made can seem unstable, most of all where that element is among its competing phases.", "r²SCAN can give a metal moments that are too large, or that the real one lacks, and can choose the wrong order."], "caution": "Some of these results are doubtful; see the notes after them.", "structure": {"cell": {"a": 4.25, "c": 18.115}, "sites": [["V", "2a", 0, 0, 0], ["V", "4d", 0, 0.5, 0.25], ["V", "8g", 0, 0.5, 0.0852], ["Mo", "2b", 0, 0, 0.5], ["Mo", "4e", 0, 0, 0.3316], ["Cr", "4e", 0, 0, 0.1649]], "relaxed_in": "r²SCAN", "starting_structure": "a calculated one from the Alexandria database"}, "values": {"sites": {"V1": {"Vzz_1e21_V_per_m2": -0.07, "asymmetry": 0.0, "Vzz_axis": "along c", "isotope": "51V", "quadrupole_coupling_size_MHz": 0.089, "highest_NQR_line_MHz": 0.019}, "V2": {"Vzz_1e21_V_per_m2": -0.12, "asymmetry": 0.0, "Vzz_axis": "along c", "isotope": "51V", "quadrupole_coupling_size_MHz": 0.15, "highest_NQR_line_MHz": 0.032}, "V3": {"Vzz_1e21_V_per_m2": -0.52, "asymmetry": 0.33, "Vzz_axis": "at right angles to c", "isotope": "51V", "quadrupole_coupling_size_MHz": 0.657, "highest_NQR_line_MHz": 0.139}, "Mo1": {"Vzz_1e21_V_per_m2": -0.67, "asymmetry": 0.0, "isotope": "95Mo", "quadrupole_coupling_size_MHz": 0.356, "highest_NQR_line_MHz": 0.107}, "Mo2": {"Vzz_1e21_V_per_m2": -0.35, "asymmetry": 0.0, "isotope": "95Mo", "quadrupole_coupling_size_MHz": 0.186, "highest_NQR_line_MHz": 0.056}, "Cr": {"Vzz_1e21_V_per_m2": null}}}, "ground_state": {"method": "r²SCAN", "program": "dft", "energy_above_hull_meV_per_atom": 45, "magnetic_order": "ferrimagnetic"}, "notes_on_the_results": {"notes": ["In 10²¹ V/m², Vzz comes out as +0.19 (asymmetry 0.00) at Cr. That isn't given as a value, since it changes much with the k-points.", "At V1, a coarser mesh of k-points changes the gradient by 42%.", "At V2, a coarser mesh of k-points changes the gradient by 24%.", "At V3, a coarser mesh of k-points changes the gradient by 8%.", "By Löwdin's projections, V1's d orbitals hold 3.93 electrons, and dxy + dx²−y² − (dxz + dyz)/2 − dz² is −0.02, with z along the axis of Vzz; V2's d orbitals hold 3.92 electrons, and dxy + dx²−y² − (dxz + dyz)/2 − dz² is 0.00, with z along the axis of Vzz; V3's d orbitals hold 3.95 electrons, and dxy + dx²−y² − (dxz + dyz)/2 − dz² is +0.01, with z along the axis of Vzz. These counts move charge from anions to cations, so they compare only between sites with like neighbours, and to about 0.03 electron. A positive imbalance makes Vzz more positive, but uneven p orbitals, which aren't counted, often outweigh it.", "At Mo1 and Mo2, a coarser mesh of k-points may change the gradient by up to a quarter, or by 0.04 × 10²¹ V/m² where it is small."]}, "run_times": {"this_property": ["r²SCAN single point with electric field gradients, 2 runs (12 atoms, spin-polarised): 35 s (512 k-points) and 60 s (1,125 k-points) on 16 vCPUs (AMD EPYC).", "r²SCAN single point (12 atoms, 512 k-points, spin-polarised): 45 s on 16 vCPUs (AMD EPYC).", "Together these used 37 vCPU-minutes."]}}